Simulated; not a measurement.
{"series": "Interstitial Ni at the dislocations of BAs", "what_changes": "the dislocation", "about": "These values are gathered from the members' own records, and the series may have further members that aren't given here. A pair of members is compared in the methods that have both. The methods disagree on it if two put it in opposite orders, each by more than any stated margin, and it's otherwise too close to tell if one is within that margin. Signs are counted likewise. A percentage is null where the mean size is within the margin. Agreement between methods doesn't show that they're right.", "quantities": [{"quantity": "the binding energy at the best place found, with the Fermi level at mid-gap unless a note says otherwise, in eV (positive for attraction)", "methods_and_checks": ["Plane-wave PAW DFT, on periodic arrays of dislocations 1 to 4 nm apart. r²SCAN relaxed the structures, and the other methods are single points. This kind of calculation missed its small check against measurements. In Si, r²SCAN binds neutral O 44% and neutral B 90% more strongly than measured, and neutral Au 53% more weakly, though measurements average over sites. A weaker check of sites, mostly against images of nitride alloys, passed with 9 of 10: in eight cases in GaN, AlN and diamond (four from one experiment) r²SCAN puts the solute on the observed side of the core, as its size alone would, and in GaN it picks the dislocation that gathers more Al, but not the one that gathers more Mg. Binding energies in other hosts, and the charge levels, are unchecked."], "members": [{"member": "90° Shockley partial (As core; double period)", "note": "Its Fermi level is 15% of the way up the gap."}, {"member": "90° Shockley partial (B core; double period)", "note": "In r²SCAN the clean cell would itself take up charge at that Fermi level, so the neutral line isn't the true reference there.", "r²SCAN": 1.38, "HSE06": 1.21, "dielectric-dependent r²SCAN hybrid": 1.34}, {"member": "30° Shockley partial (As core)", "note": "Its charge is −1 at the core and 0 in the perfect crystal. In r²SCAN the clean cell would itself take up charge at that Fermi level, so the neutral line isn't the true reference there. Its record lists other doubts.", "r²SCAN": 0.87, "HSE06": 0.6, "dielectric-dependent r²SCAN hybrid": 0.81}, {"member": "30° Shockley partial (B core)", "note": "In r²SCAN the clean cell would itself take up charge at that Fermi level, so the neutral line isn't the true reference there.", "r²SCAN": 1.12, "HSE06": 1.04}]}]}